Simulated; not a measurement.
{"material": "amorphous Si₉₂Al₈ oxide", "nominal_atomic_percent": {"Al": 2.7, "O": 66.22, "Si": 31.08}, "how_its_cells_were_made": "The learned potential PET-MAD-S 1.6 cooled 6 melts of about 100 atoms (starting temperature 4400 to 4500 K) at 96 to 99 K/ps, with its pressure corrected to DFT's, to 45% of their starting temperature, and then to 300 K in a few ps. VASP, in r²SCAN+rVV10 without spin, then relaxed each glass's atoms and volume at 0 K. Springs kept the hot anions from pairing. So fast a quench leaves more disorder than a real glass has, and the composition may really crystallise or unmix.", "cells": 6, "density": {"method": "The volume that VASP's r²SCAN+rVV10 gave after the learned potential's quench.", "known_error": "It was 4% from the measured density (root mean square) in 45 oxide glasses and dense films.", "caution": "Some of these results are doubtful; see the notes after them.", "g_per_cm3": 2.21, "notes_on_the_results": {"caution": ["In cell 3, 12% of the volume lies over 2.2 Å from any atom, where another cell of this glass has 4%. Such holes can put the density, the conductivity and the dielectric constants far under a dense film's."]}}, "thermal_conductivity": {"method": "Calculated by the harmonic theory of Allen and Feldman, in r²SCAN+rVV10 without spin, by our plane-wave PAW DFT code. That relaxed each cell's atoms again at its volume, to 0.003 eV/Å, and found its force constants by perturbation theory, at 500 eV and Γ. They were interpolated to 4×4×4 wavevectors, with the long-ranged forces of the Born charges. A mode's diffusivity sums its couplings to the others by the heat flux, and we gave that sum's delta function a Gaussian's standard deviation of 1.5 meV, which is four spacings of the lower half of the modes. The modes have Bose–Einstein statistics, and the structure is frozen at every temperature. Anharmonicity, the long free paths of sound waves, any electrons' heat and a film's interfaces are left out.", "known_error": "It usually reads low, and it failed its check on films. For about 55 bulk oxide glasses at room temperature, it gave a median 0.8 of the measured value, and 0.65 to 1.1 for eight in ten. About a quarter of those were measured as diffusivities, which we multiplied by our own heat capacities. For 19 oxide and nitride films the median was 0.8 too, but that range was 0.5 to 1.6, and it predicted the changes between one laboratory's films no better than assuming none. In–Zn and In–Ga–Zn oxides read 0.45 to 0.75, and no oxide of Hf or Zr could be checked. Other temperatures are nearly unchecked, and the cold values can be much lower still, as Si₃N₄'s was at 100 K.", "numerical_tests": "In tests on three to fourteen oxide cells each, other k-points, a higher cutoff or HSE06 moved the value at 300 K by under 2%. Twice the atoms moved Al₂O₃'s by 2%, and SiO₂'s by −1 ± 8%. VASP's force constants, with our own sum, agreed within 3% in two cells.", "at_300_k_w_per_m_k": 0.951, "its_standard_error_over_the_cells": 0.03, "by_cell_at_300_k_w_per_m_k": {"1": 1.01, "2": 0.924, "3": 0.857, "4": 1.05, "5": 0.874, "6": 0.988}, "thermal_diffusivity_at_300_k_mm2_per_s": 0.583, "by_temperature_w_per_m_k": {"100 K": 0.47, "150 K": 0.656, "200 K": 0.786, "250 K": 0.88, "300 K": 0.951, "400 K": 1.05, "500 K": 1.11, "600 K": 1.15}}, "minimum_thermal_conductivity": {"method": "Cahill and Pohl's formula, for comparison, with the speeds of sound from Voigt's averages of VASP's r²SCAN+rVV10 elastic constants. For those a learned potential proposed how the ions follow a strain.", "known_error": "For about 75 oxides and nitrides, the value at 300 K was a median 1.0 times the measured one, and 0.7 to 1.6 for eight in ten. Such cells' Young's moduli average about a fifth under the measured ones, so the speeds are probably a tenth low.", "longitudinal_and_transverse_speeds_km_per_s": [6.02, 3.68], "at_300_k_w_per_m_k": 1.1, "at_high_temperature_w_per_m_k": 1.2}, "thermodynamics": {"method": "Our harmonic sums over the same r²SCAN+rVV10 modes of our DFT code, at constant volume.", "known_error": "They weren't checked against measurements. They leave out anharmonicity, expansion, the glass transition and the configurational entropy.", "heat_capacity_j_per_g_k": {"100 K": 0.259, "150 K": 0.41, "200 K": 0.538, "250 K": 0.646, "300 K": 0.737, "400 K": 0.877, "500 K": 0.972, "600 K": 1.04}, "vibrational_entropy_at_300_k_j_per_k_and_mole_of_atoms": 14.0, "zero_point_energy_mev_per_atom": 104.0}, "vibrations": {"method": "Our sums over the same harmonic r²SCAN+rVV10 modes and Allen–Feldman diffusivities of our DFT code, with the cells pooled. A participation ratio is 1 where all atoms share a mode's energy equally.", "known_error": "They weren't checked against measurements. In four cells of various glasses, VASP's wavenumbers agreed within about 5 cm⁻¹ (root mean square). So small a cell describes the lowest band poorly, and overstates a localised mode's participation ratio.", "columns": ["per cent of the modes", "their mean diffusivity in mm²/s", "per cent of the conductivity at 300 K", "their mean participation ratio at Γ", "per cent of the infrared intensity at Γ, by the Born charges of every cell"], "by_wavenumber_per_cm": {"0 to 100": [5.8, 1.032, 17.3, 0.52, 0.0], "100 to 200": [11.1, 0.9, 27.8, 0.52, 0.2], "200 to 300": [12.0, 0.672, 20.7, 0.49, 1.0], "300 to 400": [13.5, 0.497, 15.4, 0.49, 3.8], "400 to 500": [11.8, 0.34, 8.1, 0.46, 11.5], "500 to 600": [5.4, 0.301, 2.7, 0.39, 2.3], "600 to 700": [5.0, 0.422, 2.9, 0.38, 3.1], "700 to 800": [6.7, 0.327, 2.4, 0.31, 4.3], "800 to 900": [7.2, 0.169, 1.1, 0.25, 6.0], "900 to 1000": [2.5, 0.045, 0.1, 0.07, 7.5], "1000 to 1100": [8.8, 0.157, 0.7, 0.2, 44.1], "1100 to 1200": [7.4, 0.262, 0.7, 0.24, 13.0], "1200 to 1300": [2.8, 0.226, 0.2, 0.12, 3.1]}}, "dielectric_response": {"method": "Perturbation theory in r²SCAN+rVV10 by our DFT code, on a shifted 2×2×2 mesh, with the ions' part from the harmonic modes at Γ. One soft mode can dominate that part in a cell, so these are medians over every cell.", "known_error": "These weren't themselves checked against measurements. In 356 oxide cells both constants were a median 2% above those of a method in VASP, whose static constant erred by about 25% against measured oxides. That one was 1.6 to 1.8 times too high for five of nine films with much La or Zr, and only 0.4 to 0.6 of the four highest measured constants, those of Nb₂O₅, SrTa₂O₆, LaLuO₃ and a bismuth borate.", "electronic_dielectric_constant": 2.13, "static_dielectric_constant": 3.87, "mean_born_charges_e": {"Al": 2.59, "O": -1.61, "Si": 3.2}}, "run_times": ["r²SCAN+rVV10 relaxation, perturbation theory with a field and Allen–Feldman sums in our DFT code, 6 runs (98 to 101 atoms): 391 to 744 s each on 16 vCPUs (AMD EPYC)."]}